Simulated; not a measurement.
{"formula": "TiCoZn2", "space_group": "Pmmn", "property": "relaxed structure and formation energy", "method": {"name": "r²SCAN", "program": "dft", "known_error": "On magnetic metals in our tests, it missed measured formation enthalpies by 0.08 eV per atom and volumes by 2% on average. Its competing phases and elements may have used any of our builds. Put on one zero, their energies agreed within 0.13 meV per atom in nine of ten, but about one magnetic run in fifty ended in another state."}, "notes": ["A learned potential took the relaxation's first steps, and DFT finished it. No distortion of lower symmetry was looked for, except any that an order of spins or orbitals brings, so the crystal may be unstable against one.", "In our tests the cohesive energies of 22 transition metals missed by 0.4 eV per atom on average, and a compound carries its elements' errors in proportion.", "The states at the Fermi level are averaged over about 0.1 eV.", "The formation energy is relative to ω-Ti (lower in r²SCAN than its usual form), ferromagnetic fcc Co (lower in r²SCAN than its usual form) and hcp Zn.", "Our list of phases has no other structure of this formula, so none was compared.", "r²SCAN puts the magnetic metals Cr, Fe and Co too low in energy beside many of their compounds, so one that has been made can seem unstable, most of all where that element is among its competing phases. In our tests, the formation energies of CoSb, Co₂P, Zr₂Co, HfCo₂, FeGe, FeSi and Cr₃Si lay about 0.1 to 0.2 eV per atom above measured ones, but those of Pt's alloys with Cr or Fe (CrPt₃, FePt, FePt₃ and Fe₃Pt) lay about as far below.", "r²SCAN can give a metal moments that are too large, or that the real one lacks, and can choose the wrong order."], "structure": {"origin_choice": 2, "cell": {"a": 4.247, "b": 5.413, "c": 4.631}, "sites": [["Ti", "2a", 0.25, 0.25, 0.1228], ["Co", "2b", 0.25, 0.75, 0.1618], ["Zn", "4e", 0.25, 0.5057, 0.6481]], "relaxed_in": "r²SCAN", "before_relaxation": {"source": "a guess, made by putting other elements into a known structure and scaling its cell", "space_group": "Pmmn", "origin_choice": 2, "cell": {"a": 4.368, "b": 5.47, "c": 4.686}, "sites": [["Ti", "2a", 0.25, 0.25, 0.127], ["Co", "2b", 0.25, 0.75, 0.1647], ["Zn", "4e", 0.25, 0.5072, 0.6531]]}}, "values": {"formation_energy_eV_per_atom": -0.203, "energy_above_hull_meV_per_atom": 56, "cohesive_energy_eV_per_atom": 3.29, "band_gap_eV": 0.0, "states_at_fermi_level_per_eV_per_atom": 0.41, "unenhanced_sommerfeld_coefficient_mJ_per_K2_per_mol_of_atoms": 0.97, "density_g_per_cm3": 7.41, "volume_Å3_per_atom": 13.31, "magnetic_order": "antiferromagnetic", "kind_of_order_is_decided_in_this_method": true, "net_moment_μB_per_formula_unit": 0.0, "dimensions_of_bonding": 3, "is_polar": false, "nearest_neighbours_Å": {"Ti–Co": 2.5, "Zn–Zn": 2.53}, "neighbours": {"Ti": "4 Co (2 at 2.50 and 2 at 2.71 Å) and 8 Zn (2 at 2.60, 4 at 2.72 and 2 at 2.80 Å) [anticuboctahedron]", "Co": "4 Ti (2 at 2.50 and 2 at 2.71 Å) and 8 Zn (2 at 2.61, 4 at 2.68 and 2 at 2.72 Å) [anticuboctahedron]", "Zn": "4 Zn (2 at 2.53, 1 at 2.65 and 1 at 2.77 Å), 4 Ti (1 at 2.60, 2 at 2.72 and 1 at 2.80 Å) and 4 Co (1 at 2.61, 2 at 2.68 and 1 at 2.72 Å) [anticuboctahedron]"}, "shortest_distances_of_other_pairs_Å": {"Ti–Ti": 3.62, "Co–Co": 3.75}, "lowest_mixture_of_other_formulas": [{"formula": "TiCo2Zn", "space_group": "Fm-3m", "share_of_atoms": 0.458, "formation_energy_eV_per_atom": -0.288, "structure_is_from": "the Materials Project"}, {"formula": "TiZn2", "space_group": "P6_3/mmc", "share_of_atoms": 0.406, "formation_energy_eV_per_atom": -0.29, "structure_is_from": "the Materials Project"}, {"formula": "Co2Zn11", "space_group": "I-43m", "share_of_atoms": 0.135, "formation_energy_eV_per_atom": -0.065, "structure_is_from": "the Materials Project"}], "energy_above_that_mixture_meV_per_atom": 56}, "notes_on_the_results": {"notes": ["The hull is built from a list of measured and predicted phases of these elements, in the same method. Most of those were relaxed by a learned potential and then loosely by DFT, which in a few left the potential's cell as it was. Where a further search of such a phase's structure and magnetic order ended lower and lowers the hull, that result counts."]}, "run_times": {"relaxation_and_ground_state": ["The learned potential PET-OMat, first guess at the structure, which DFT may not use (8 atoms): 7 s on 4 vCPUs (AMD EPYC).", "r²SCAN single point, 19 runs (8 atoms): from 9 s (300 k-points, light settings) to 24 s (300 k-points, spin-polarised, light settings) on 4 vCPUs (AMD EPYC), summing to 5.4 min.", "r²SCAN single point, 20 runs (spin-polarised): from 7 s (16 atoms, 150 k-points, light settings) to 23 s (16 atoms, 432 k-points) on 16 vCPUs (AMD EPYC), summing to 4.1 min.", "r²SCAN relaxation, 3 runs (spin-polarised): from 17 s to 24 s (both of those: 8 atoms, 360 k-points, 7 steps) on 16 vCPUs (AMD EPYC), summing to 63 s.", "r²SCAN single point with band energies (16 atoms, 432 k-points, bands at 195 k-points, spin-polarised): 41 s on 16 vCPUs (AMD EPYC).", "Together these used 1.9 vCPU-hours."]}}